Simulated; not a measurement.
{"formula": "Hf2PtAu6", "space_group": "C2/m", "property": "Bader charges", "method": {"name": "r²SCAN, with Bader's analysis of the density", "program": "our DFT code", "known_error": "In our tests on over 100 crystals, our DFT code's and VASP's mean charges of an element differed by 0.01 e in the median, and by about 0.3 e at most, in perchlorates, where our DFT code's match a calculation with all the electrons."}, "notes": ["Sites are numbered by element in the order of the structure's list, and are given only where an element's atoms differ by 0.05 e or more.", "A Bader charge is not an oxidation state: in a salt it's usually smaller, and in an alloy it also counts how the atoms share the space.", "Our own script averages the atoms' charges, and gives any maximum of the density on a bond between two like atoms of a non-metal or metalloid to those atoms.", "Electrons between the atoms, as in an electride, count as an atom's unless the density has a maximum there.", "The values leave out spin–orbit coupling."], "structure": {"cell": {"a": 13.229, "b": 3.813, "c": 6.994, "beta": 114.3}, "sites": [["Hf", "4i", 0.4414, 0, 0.6829], ["Pt", "2a", 0, 0, 0], ["Au", "4i", 0.1057, 0, 0.6639], ["Au", "4i", 0.2228, 0, 0.3342], ["Au", "4i", 0.3373, 0, 0.0019]], "relaxed_in": "r²SCAN", "starting_structure": "a calculated one from the Alexandria database"}, "values": {"mean_charges_e": {"Hf": 1.94, "Pt": -0.89, "Au": -0.5}, "charges_of_unlike_sites_e": {"Au1": -0.68, "Au2": -0.53, "Au3": -0.28}, "mean_basin_volumes_Å3": {"Hf": 12.6, "Pt": 19.5, "Au": 19.4}}, "ground_state": {"method": "r²SCAN", "program": "our DFT code", "energy_above_hull_meV_per_atom": 100, "magnetic_order": "none"}, "run_times": {"this_property": ["Our DFT code, r²SCAN single point with Bader charges (9 atoms, 560 k-points): 20 s on 16 vCPUs (Intel Xeon)."]}}